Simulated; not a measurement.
{"formula": "HgCdS2", "space_group": "P2_1/m", "property": "spin–orbit splittings at the band edges", "method": {"name": "r²SCAN with spin–orbit coupling", "program": "dft", "known_error": "In our tests on 11 semiconductors with no atom heavier than tellurium, r²SCAN's split-off energies were typically 5% under the measured ones (in Carrier and Wei, arXiv:cond-mat/0403409), while its gaps are usually too narrow, and its spin splittings have had only one test against measurement (Sakano et al., arXiv:1205.3005)."}, "notes": ["The bands, and so the gap, were made self-consistent with spin–orbit coupling, with no atom moved.", "The crystal has an inversion, which with time reversal keeps every level twofold, so no band's spins are split.", "The remaining notes are on the crystal's structure and ground state.", "Without spin–orbit coupling, a narrow gap in r²SCAN+rVV10 of a compound of Sb, Te, Hg or Tl can be too wide as well as too narrow."], "caution": "The crystal's structure or ground state is in some doubt; see the notes after the results.", "structure": {"cell": {"a": 6.265, "b": 3.986, "c": 7.784, "beta": 94.04}, "sites": [["Hg", "2e", -0.0606, 0.25, 0.2155], ["Cd", "2e", 0.5455, 0.25, 0.7134], ["S", "2e", 0.2573, 0.25, 0.9148], ["S", "2e", 0.2679, 0.25, 0.406]], "relaxed_in": "r²SCAN+rVV10", "starting_structure": "a calculated one from the Alexandria database"}, "values": {"r²SCAN_gap_without_the_coupling_eV": 0.93, "r²SCAN_gap_with_the_coupling_eV": 0.93, "valence_top_at": "Γ", "conduction_bottom_at": "Γ", "valence_spin_splitting_meV": 0, "valence_spin_splitting_coefficient_α_eV_Å": 0, "conduction_spin_splitting_meV": 0, "conduction_spin_splitting_coefficient_α_eV_Å": 0}, "ground_state": {"method": "r²SCAN+rVV10", "program": "dft", "energy_above_hull_meV_per_atom": 104, "magnetic_order": "none"}, "notes_on_the_results": {"notes": ["Without the coupling, neither edge is a threefold level that lies clear of the other bands, so no split-off energy is given.", "The remaining notes are on the crystal's structure and ground state.", "The crystal's relaxation moved far from the starting structure.", "Another structure of this formula, one built by analogy in space group P-4m2, lies 78 meV per atom below the crystal."]}, "run_times": {"this_property": ["r²SCAN single point, 2 runs (8 atoms): 10 s (48 k-points) and 11 s (200 k-points) on 4 vCPUs (AMD EPYC).", "r²SCAN single point with band energies (8 atoms, 120 k-points, bands at 191 k-points): 9 s on 16 vCPUs (AMD EPYC).", "r²SCAN single point with band energies, 2 runs (8 atoms, 120 k-points): 9 s (bands at 15 k-points) and 10 s (bands at 10 k-points) on 4 vCPUs (AMD EPYC).", "r²SCAN+SOC single point with band energies (8 atoms, 80 k-points, with a search for the band edges over many further k-points): 9 s on 16 vCPUs (AMD EPYC).", "Together these used 7.5 vCPU-minutes."]}}